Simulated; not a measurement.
{"material": "amorphous SiO₂/largely crystalline HfO₂ with an oxide layer of Dy, at 10.9×10¹⁴ cations/cm²", "family": "thinner and thicker dipole layers between amorphous silica and largely crystalline hafnia", "design": {"dopant": "Dy", "codopant": null, "share": 50, "cations": 12}, "added_cations_1e14_per_cm2": {"Dy": 10.88}, "method": "Learned potentials made this structure. NEP89 quenched the two films, and PET-MAD relaxed them, and then, with every mass set to 25 u, melted the middle of the stack at 5000 K, held it at 3200 K for 4.5 ps, cooled it to 1400 K in 9 ps and then to 100 K, and relaxed it. r²SCAN in our DFT code at 500 eV (PAW, Γ point, dipole correction) then relaxed it for up to 12 steps, towards 0.12 eV/Å. Atoms tagged 0 stayed where the potentials put them, and those tagged 2 moved as one body. The undoped stacks' and crystalline oxides' values were calculated beforehand in our DFT code, with the same PAW files. A threshold shift is the vacuum step of a blank, which is the same stack with a layer of HfO₂, less this stack's. The learned potential is poor for open 4f shells, so it melted Y in place of Dy, and only the DFT relaxation tells the two apart. There Dy is trivalent, with its 4f electrons held in the core, so their levels are left out of the gap. The blank's layer has as many cations as this one. What HSE06 adds to the blank is taken from a blank with eight. No cell was tested for whether bonds still join the silica to the hafnia.", "check_against_measurements": "At this dose the method failed its check. With La, Al and Y, mean shifts from the blank were 0.37 V off, where predicting no shift gives 0.29, though the three came out in the measured order. From the stack with no layer, which wasn't the check's zero, they were 0.20 V off. The measured values were interpolated or scaled from other doses, and the other elements and quantities are unchecked at this one. Measured with Dy alone, in other stacks: about −0.25 V from a 1 nm cap, of which an unknown share reached the interface (Van Elshocht et al., Journal of Vacuum Science and Technology B 27, 209, 2009).", "limits": "There is no silicon channel, gate metal or fixed charge, and the layer was put at the interface by hand. The potentials have no explicit long-range electrostatics. PET-MAD's energies favour large dipoles more than r²SCAN's do, so it probably exaggerates differences between layers. The slab's free faces can set its gap. The melt's height is fixed by an assumed volume for each oxide, which the added thickness mostly repeats.", "note": "This is one small glass. Its step scatters from glass to glass by 0.6 to 1.2 V, depending on the layer, so only the mean of many is a prediction. A state's shares are as our DFT code divides it among the atoms, and another division would give other shares.", "caution": "Some of these results are doubtful; see the notes after them.", "zero_of_the_shifts": "The blank only adds HfO₂ to HfO₂, which should shift nothing, yet its vacuum step lies 0.41 ± 0.05 V from that of the stack with no layer, for an unknown cause. So the zero of these shifts is unsure by about that much, and those from the blank were mostly more negative than the measured ones.", "threshold_shift_of_all_cells_V": {"mean": -0.648, "standard_error": 0.07, "cells": 127, "mean_from_the_stack_with_no_layer": -0.243}, "r2SCAN": {"vacuum_step_hafnia_less_silica_eV": -0.981, "slab_gap_eV": 4.492, "highest_filled_state_shares": {"O": 0.95, "Si": 0.0, "Hf": 0.03, "Dy": 0.02}, "lowest_empty_state_shares": {"O": 0.46, "Si": 0.01, "Hf": 0.46, "Dy": 0.07}, "threshold_shift_V": -1.064, "largest_force_left_eV_per_angstrom": 0.074, "dopants": {"Dy": {"effective_coordination_number": 5.67, "oxygen_bond_angstrom": 2.273, "share_of_its_oxygens_on_Si": 0.35, "share_of_its_oxygens_on_Hf": 0.62}}, "Si_O_Si_bridges": 42, "oxygens_on_one_Si": 12, "O_O_bonds": 0}, "structure_from_the_learned_potentials": {"cell_angstrom": [10.5, 10.5, 30.0], "elements": "O O O O Si O O Si O O O Si O O Si O O Si O O O O O O O O O O Si O Si O Si O O Si O Si O O O O Si O Si O O Si O O Si Si Si O O Si O O O O O Si Si O Si Si O Si Si Si O O O O O O O O O O Hf Hf Hf Hf Hf O Hf O O Hf Hf O O O O O O O O Hf O O O Hf Hf O Hf O O Hf Hf O Hf O O Hf O O O O O O Hf O O Hf Hf Hf O O Hf Hf Hf O Hf O O O O O O O O O Dy Dy O O Dy O Dy O Dy Dy Dy O O Dy O Dy O O O O O O O O O Dy Dy Dy O O", "tags": "010000101011000010001100101101100111011101101010101010001111111000110110212121212221211122121222221122121221111222212111122112112111222211111221111111111111111111111111111111", "positions_angstrom": [[1.927, 1.31, 7.446], [8.792, 1.539, 10.773], [3.949, 4.829, 5.675], [0.362, 1.265, 5.326], [1.901, 1.433, 5.814], [4.692, 8.739, 5.191], [6.2, 6.943, 11.477], [2.369, 4.428, 5.805], [8.266, 2.081, 16.601], [0.579, 6.617, 7.249], [10.433, 7.614, 12.922], [4.77, 7.485, 10.853], [9.398, 4.539, 7.026], [5.057, 4.369, 7.876], [8.849, 8.543, 5.871], [2.846, 0.21, 5.299], [9.812, 9.854, 11.825], [0.757, 1.27, 8.563], [10.086, 7.746, 5.15], [2.122, 8.178, 5.67], [6.007, 1.54, 11.836], [8.176, 5.5, 11.993], [7.41, 8.107, 5.238], [7.438, 3.297, 8.252], [9.135, 3.263, 13.918], [5.612, 6.641, 6.485], [4.904, 7.894, 9.303], [3.198, 9.945, 13.741], [5.364, 5.053, 6.445], [10.301, 3.891, 11.641], [2.956, 5.141, 11.74], [6.166, 9.104, 7.309], [8.04, 3.655, 6.774], [0.344, 1.607, 16.974], [0.074, 5.085, 9.346], [8.977, 8.15, 9.109], [9.86, 1.13, 7.758], [1.006, 0.178, 17.453], [3.76, 6.26, 10.906], [0.79, 2.628, 9.392], [2.357, 2.89, 5.252], [8.489, 9.633, 9.564], [7.339, 6.013, 10.712], [6.804, 4.389, 5.964], [2.263, 0.242, 14.833], [1.598, 4.3, 7.261], [1.82, 9.041, 11.61], [5.981, 8.136, 6.002], [5.134, 2.481, 9.633], [1.528, 5.65, 5.05], [5.072, 1.126, 10.576], [9.491, 1.085, 6.171], [6.02, 3.664, 8.976], [8.904, 10.156, 5.719], [3.611, 9.394, 7.497], [0.962, 7.053, 5.732], [2.233, 4.232, 10.651], [10.291, 7.902, 10.13], [7.986, 6.894, 9.532], [0.478, 0.15, 9.699], [6.567, 4.651, 10.191], [9.46, 0.151, 10.437], [3.181, 9.741, 12.113], [8.875, 8.168, 7.445], [4.966, 9.235, 8.388], [0.256, 5.11, 7.764], [4.399, 8.729, 11.791], [0.684, 3.918, 10.319], [3.306, 9.262, 5.898], [0.246, 8.529, 11.621], [5.238, 10.443, 9.458], [8.444, 2.309, 5.951], [2.558, 6.51, 24.888], [2.635, 0.053, 21.358], [2.554, 1.26, 24.89], [8.128, 8.189, 17.37], [6.056, 8.95, 24.946], [9.623, 0.228, 21.004], [4.303, 1.3, 22.936], [4.813, 7.348, 19.083], [9.556, 5.138, 23.416], [4.306, 2.553, 24.52], [0.807, 7.802, 24.518], [8.482, 6.277, 16.937], [7.805, 7.802, 24.518], [1.126, 5.688, 19.083], [0.888, 6.742, 20.824], [9.852, 7.773, 20.063], [7.805, 1.302, 22.935], [0.806, 2.552, 24.519], [0.996, 1.09, 20.755], [2.557, 8.95, 24.95], [5.59, 1.501, 15.492], [0.808, 4.024, 23.13], [0.802, 1.301, 22.934], [2.556, 3.701, 24.948], [9.555, 6.506, 24.888], [7.803, 6.552, 22.933], [2.264, 3.665, 17.671], [3.212, 5.292, 14.586], [6.054, 6.509, 24.888], [9.556, 3.698, 24.941], [6.473, 3.821, 13.661], [2.558, 10.388, 23.421], [4.257, 1.342, 20.816], [6.056, 1.26, 24.89], [6.056, 5.139, 23.417], [0.354, 2.763, 19.66], [9.608, 5.504, 21.324], [6.184, 4.13, 19.441], [4.108, 6.439, 20.72], [7.806, 9.275, 23.13], [6.056, 10.389, 23.42], [9.557, 8.946, 24.941], [6.057, 3.7, 24.945], [8.966, 9.146, 18.912], [4.304, 6.55, 22.931], [2.581, 7.737, 20.744], [6.664, 5.687, 16.215], [2.603, 2.51, 20.851], [6.141, 5.609, 21.159], [4.306, 4.023, 23.131], [4.306, 7.801, 24.518], [2.369, 10.448, 16.498], [7.408, 8.375, 20.098], [7.806, 2.553, 24.519], [9.515, 2.84, 18.101], [1.188, 5.466, 16.973], [4.306, 9.273, 23.131], [2.407, 5.258, 21.327], [2.176, 4.006, 19.63], [7.986, 6.57, 20.718], [9.558, 10.388, 23.418], [0.81, 9.275, 23.132], [2.556, 5.138, 23.418], [7.806, 4.025, 23.129], [8.002, 3.009, 19.365], [5.589, 3.309, 17.763], [5.861, 0.02, 21.224], [5.473, 9.126, 16.996], [1.373, 0.222, 18.997], [9.556, 1.256, 24.891], [0.805, 6.549, 22.934], [4.389, 0.845, 18.894], [9.744, 1.525, 14.968], [6.658, 3.442, 15.861], [7.63, 5.689, 18.901], [8.627, 6.557, 14.788], [9.873, 8.552, 15.031], [4.14, 4.743, 19.556], [8.029, 3.088, 12.039], [7.588, 0.131, 18.71], [4.669, 2.349, 13.563], [4.924, 7.078, 16.802], [10.287, 5.307, 13.397], [2.749, 1.765, 14.752], [0.726, 10.374, 14.522], [6.674, 6.004, 13.796], [1.987, 5.819, 12.84], [7.622, 1.313, 20.7], [1.212, 4.771, 15.078], [10.441, 6.968, 16.587], [8.488, 10.211, 14.953], [4.274, 3.827, 15.374], [3.642, 0.695, 11.411], [4.717, 6.637, 14.492], [10.326, 9.584, 17.298], [5.797, 2.704, 20.779], [3.894, 4.261, 12.729], [6.988, 0.072, 16.434], [5.565, 9.386, 19.2], [3.813, 2.177, 16.93], [2.907, 6.314, 16.428], [9.666, 4.558, 17.206]]}, "structure_after_r2SCAN": {"cell_angstrom": [10.5, 10.5, 30.0], "elements": "O O O O Si O O Si O O O Si O O Si O O Si O O O O O O O O O O Si O Si O Si O O Si O Si O O O O Si O Si O O Si O O Si Si Si O O Si O O O O O Si Si O Si Si O Si Si Si O O O O O O O O O O Hf Hf Hf Hf Hf O Hf O O Hf Hf O O O O O O O O Hf O O O Hf Hf O Hf O O Hf Hf O Hf O O Hf O O O O O O Hf O O Hf Hf Hf O O Hf Hf Hf O Hf O O O O O O O O O Dy Dy O O Dy O Dy O Dy Dy Dy O O Dy O Dy O O O O O O O O O Dy Dy Dy O O", "tags": "010000101011000010001100101101100111011101101010101010001111111000110110212121212221211122121222221122121221111222212111122112112111222211111221111111111111111111111111111111", "positions_angstrom": [[1.927, 1.31, 7.446], [8.853, 1.496, 10.77], [3.949, 4.829, 5.675], [0.362, 1.265, 5.326], [1.901, 1.433, 5.814], [4.692, 8.739, 5.191], [6.268, 6.926, 11.412], [2.369, 4.428, 5.805], [8.331, 1.91, 16.41], [0.579, 6.617, 7.249], [10.524, 7.539, 12.807], [4.837, 7.451, 10.792], [9.398, 4.539, 7.026], [5.057, 4.369, 7.876], [8.849, 8.543, 5.871], [2.846, 0.21, 5.299], [9.898, 9.797, 11.792], [0.757, 1.27, 8.563], [10.086, 7.746, 5.15], [2.122, 8.178, 5.67], [6.091, 1.504, 11.741], [8.249, 5.455, 11.892], [7.41, 8.107, 5.238], [7.438, 3.297, 8.252], [9.037, 3.222, 13.872], [5.612, 6.641, 6.485], [4.946, 7.867, 9.247], [3.257, 9.803, 13.646], [5.364, 5.053, 6.445], [10.359, 3.827, 11.628], [2.991, 5.106, 11.608], [6.166, 9.104, 7.309], [8.04, 3.655, 6.774], [0.411, 1.495, 16.748], [0.028, 5.079, 9.34], [9.005, 8.135, 9.087], [9.86, 1.13, 7.758], [1.027, 0.046, 17.213], [3.835, 6.226, 10.825], [0.76, 2.629, 9.363], [2.357, 2.89, 5.252], [8.508, 9.599, 9.58], [7.389, 5.984, 10.646], [6.804, 4.389, 5.964], [2.309, 0.136, 14.681], [1.598, 4.3, 7.261], [1.901, 8.988, 11.473], [5.981, 8.136, 6.002], [5.122, 2.474, 9.598], [1.528, 5.65, 5.05], [5.108, 1.115, 10.529], [9.491, 1.085, 6.171], [6.016, 3.657, 8.963], [8.904, 10.156, 5.719], [3.611, 9.394, 7.497], [0.962, 7.053, 5.732], [2.248, 4.263, 10.484], [10.351, 7.883, 10.044], [8.029, 6.86, 9.47], [0.512, 0.128, 9.674], [6.566, 4.641, 10.164], [9.505, 0.11, 10.431], [3.244, 9.684, 12.024], [8.875, 8.168, 7.445], [4.966, 9.235, 8.388], [0.256, 5.11, 7.764], [4.485, 8.713, 11.7], [0.69, 3.916, 10.281], [3.306, 9.262, 5.898], [0.329, 8.48, 11.533], [5.259, 10.44, 9.423], [8.444, 2.309, 5.951], [2.589, 6.344, 24.612], [2.67, -0.11, 21.079], [2.585, 1.095, 24.615], [8.208, 8.094, 17.144], [6.087, 8.785, 24.671], [9.64, 0.051, 20.7], [4.334, 1.135, 22.661], [4.9, 7.209, 18.87], [9.588, 4.973, 23.14], [4.337, 2.388, 24.245], [0.838, 7.637, 24.242], [8.536, 6.186, 16.725], [7.836, 7.638, 24.242], [1.113, 5.484, 18.842], [0.916, 6.572, 20.558], [9.898, 7.604, 19.772], [7.836, 1.137, 22.66], [0.837, 2.387, 24.243], [1.03, 0.935, 20.504], [2.588, 8.785, 24.674], [5.678, 1.416, 15.262], [0.839, 3.859, 22.854], [0.833, 1.136, 22.659], [2.588, 3.536, 24.672], [9.586, 6.342, 24.613], [7.834, 6.387, 22.658], [2.327, 3.519, 17.428], [3.251, 5.19, 14.417], [6.085, 6.344, 24.612], [9.587, 3.533, 24.666], [6.458, 3.793, 13.459], [2.59, 10.223, 23.146], [4.294, 1.172, 20.542], [6.087, 1.095, 24.615], [6.087, 4.974, 23.142], [0.403, 2.596, 19.417], [9.631, 5.348, 21.053], [6.229, 3.994, 19.198], [4.144, 6.275, 20.46], [7.837, 9.11, 22.855], [6.087, 10.224, 23.145], [9.588, 8.782, 24.666], [6.088, 3.535, 24.669], [9.051, 9.065, 18.712], [4.335, 6.385, 22.656], [2.607, 7.55, 20.44], [6.724, 5.576, 15.978], [2.652, 2.342, 20.586], [6.185, 5.45, 20.902], [4.337, 3.858, 22.855], [4.337, 7.636, 24.242], [2.415, 10.307, 16.321], [7.488, 8.268, 19.85], [7.838, 2.388, 24.243], [9.553, 2.707, 17.877], [1.222, 5.322, 16.76], [4.337, 9.108, 22.856], [2.44, 5.088, 21.058], [2.214, 3.838, 19.378], [8.028, 6.442, 20.454], [9.589, 10.223, 23.143], [0.841, 9.11, 22.856], [2.588, 4.973, 23.142], [7.837, 3.86, 22.854], [8.052, 2.9, 19.138], [5.688, 3.187, 17.505], [5.9, -0.135, 20.956], [5.542, 8.958, 16.752], [1.312, -0.001, 18.774], [9.587, 1.091, 24.615], [0.836, 6.384, 22.658], [4.444, 0.708, 18.614], [9.768, 1.409, 14.761], [6.798, 3.327, 15.612], [7.648, 5.578, 18.645], [8.67, 6.497, 14.595], [9.894, 8.473, 14.857], [4.179, 4.601, 19.279], [8.034, 3.086, 11.949], [7.627, 0.011, 18.467], [4.694, 2.278, 13.41], [4.97, 6.915, 16.614], [10.318, 5.271, 13.319], [2.816, 1.651, 14.589], [0.779, 10.289, 14.334], [6.703, 5.956, 13.663], [2.027, 5.78, 12.709], [7.644, 1.179, 20.437], [1.263, 4.604, 14.888], [10.503, 6.835, 16.352], [8.507, 10.124, 14.707], [4.344, 3.737, 15.183], [3.694, 0.676, 11.387], [4.731, 6.552, 14.32], [10.332, 9.484, 16.992], [5.818, 2.551, 20.51], [3.892, 4.161, 12.557], [7.028, -0.05, 16.208], [5.64, 9.243, 18.936], [3.902, 2.078, 16.711], [2.934, 6.188, 16.252], [9.668, 4.42, 16.979]]}, "notes_on_the_results": {"known_limit": "Where our DFT code holds a lanthanide's 4f shell in the core, it uses pslibrary's PAW files with an added f projector. That projector was set by agreement with VASP, so a repeat in VASP isn't wholly independent. "}, "run_times": ["melt and quench of 2 cells with the learned potential PET-MAD, 64 runs (174 atoms): 2,479 to 5,408 s each on 4 vCPUs (AMD EPYC, Intel Xeon).", "r²SCAN relaxation in our DFT code, 127 runs (174 atoms): 151 to 1,354 s each on 16 vCPUs (AMD EPYC, Intel Xeon).", "HSE06 single point in our DFT code, 4 runs (174 atoms): 646 to 1,273 s each on 16 vCPUs (AMD EPYC, Intel Xeon)."]}